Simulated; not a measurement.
{"formula": "Ag2B2SeS3", "space_group": "C2", "property": "point defect", "of": {"defect": "Se on B's site"}, "method": {"name": "r²SCAN supercell at one k-point, searched from several starting structures in PBEsol, corrected for its size, and set against HSE06's band edges", "program": "VASP 6.6.1, with our DFT code for the band edges and the permittivity, and pydefect 0.10.1 for the correction"}, "notes": ["Charges from +3 to −3 were calculated, in a supercell of 48 atoms whose images lie 9.8 Å apart. There, at one mean-value k-point, away from Γ, VASP relaxed 27 defect structures with PBEsol, and then, with r²SCAN, the best at each charge that the defect held. A relaxation stops, often at its first step in the second functional, once it is predicted to gain under 4 meV more in the first or 8 meV in the second, and that gain is counted. One that runs out of steps may have up to 50 meV left. The size correction (after Kumagai and Oba) uses a static permittivity of 9.3 to 10.5 by axis.", "The remaining notes are on the crystal's structure and ground state.", "r²SCAN puts Cu's and Ag's filled d levels too high, so such a compound's gap is typically 0.6 to 1.1 eV too narrow, and can close."], "caution": "Some of these results are doubtful; see the notes after them.", "structure": {"cell": {"a": 10.075, "b": 5.472, "c": 5.699, "beta": 121.21}, "sites": [["Ag", "4c", 0.1391, 0, 0.8991], ["B", "4c", 0.1289, 0.463, 0.3893], ["Se", "2a", 0, 0.6348, 0], ["S", "2b", 0, 0.296, 0.5], ["S", "4c", 0.2593, 0.2235, 0.3529]], "relaxed_in": "r²SCAN", "starting_structure": "a guess, made by putting other elements into a known structure and scaling its cell"}, "values": {"host_band_gap_eV": 2.75, "stable_charges": [1, 0, -1, -2, -3], "transition_levels": [{"charges": "+1/0", "above_valence_band_eV": 0.65, "below_conduction_band_eV": 2.1}, {"charges": "0/-1", "above_valence_band_eV": 0.81, "below_conduction_band_eV": 1.93}, {"charges": "-1/-2", "above_valence_band_eV": 2.0, "below_conduction_band_eV": 0.74}, {"charges": "-2/-3", "above_valence_band_eV": 2.08, "below_conduction_band_eV": 0.66}], "formation_energy_with_fermi_level_at_valence_band_top_eV": {"+2": 2.05, "+1": 1.65, "0": 2.29, "-1": 3.11, "-2": 5.11, "-3": 7.19}, "formation_energy_with_fermi_level_in_mid_gap_eV": 1.73, "growth_for_these_energies": {"favours_the_defect": "most", "chemical_potentials_from_elements_at_0_K_eV": {"Se": -0.04, "B": -0.87}, "in_equilibrium_with": ["the phases into which the crystal would decompose, in its place", "solid Ag₂Se from the Materials Project", "solid B₂S₃ from our own calculations", "solid AgSe₂ (structure by analogy)", "solid BS₂"]}, "opposite_growth": {"chemical_potentials_from_elements_at_0_K_eV": {"Se": -0.4, "B": -0.38}, "in_equilibrium_with": ["the phases into which the crystal would decompose, in its place", "elemental Ag", "solid Ag₂Se from the Materials Project", "solid B₂S₃ from our own calculations", "solid BS from our own calculations"], "adds_to_formation_energy_eV": 0.85}, "unpaired_electrons": {"+1": 0, "0": 1, "-1": 0, "-2": 1, "-3": 0}, "capture_of_a_carrier": {"charge_before": 0, "captures": "electron", "zero_phonon_line_eV": 1.93, "relaxation_energy_eV": 0.58, "mean_phonon_energy_meV": null, "huang_rhys_factor": null, "classical_barrier_to_nonradiative_capture_eV": null, "emission_peak_if_radiative_eV": 1.35, "emission_width_at_300_K_eV": 0.42}}, "ground_state": {"method": "r²SCAN", "program": "our DFT code", "energy_above_hull_meV_per_atom": 83, "magnetic_order": "none"}, "notes_on_the_results": {"notes": ["Aligned by the mean electrostatic potential, HSE06's valence-band top lies 0.46 eV below r²SCAN's, and its conduction-band bottom 0.12 eV above r²SCAN's, whose gap is 2.17 eV with the supercell's settings. Unless it is said below, a deep level stays put while those edges move, so its depth changes by that edge's shift.", "At a charge of +1, it has 3 S at 2.41 to 2.54 Å, 1 Se at 2.47 Å and 1 Ag at 2.87 Å, where B had 3 S at 1.94 Å and 1 Se at 2.12 Å, and lies 0.7 Å off the site. At a charge of 0, with one unpaired electron and 54% of the atoms' spin on one Se and two S, it has 3 S at 2.41 to 2.92 Å, 1 Se at 2.45 Å and 1 Ag at 2.79 Å, where B had 3 S at 1.94 Å and 1 Se at 2.12 Å, and lies 0.9 Å off the site. At a charge of −1, it has 3 S at 2.25 to 2.46 Å, where B had 3 S at 1.94 Å and 1 Se at 2.12 Å (of which 1 Se is now 3.18 Å away), and lies 1.1 Å off the site, and one S atom has moved 1.2 Å away from the defect's site. At a charge of −2, with one unpaired electron and 66% of the atoms' spin on one Se and one S, it has 2 S at 2.25 to 2.54 Å, where B had 3 S at 1.94 Å and 1 Se at 2.12 Å (of which 1 Se is now 3.17 Å away and 1 S is now 2.89 Å away), and lies 1.3 Å off the site, and one S atom has moved 1.3 Å away from the defect's site. At a charge of −3, it has 2 S at 2.22 to 2.65 Å and 1 Ag at 2.61 Å, where B had 3 S at 1.94 Å and 1 Se at 2.12 Å (of which 1 Se is now 3.14 Å away and 1 S is now 3.23 Å away), and lies 1.5 Å off the site, and one S atom has moved 1.4 Å away from the defect's site.", "These energies put the crystal 83 meV per atom above its competing phases of other formulas, so it is taken as level with them, which narrows the chemical potentials' range or fixes them.", "At a charge of 0 the defect can capture an electron from the conduction-band bottom, which frees 1.93 eV. The atoms then rearrange, by 32.8 amu^½ Å in mass-weighted distance, and give 0.58 eV to phonons, so the emission peaks at 1.35 eV. Of that relaxation, 0.13 eV is the correction for the cell's size, mostly for the ions' polarisation beyond it. The motion and its forces are only those within the cell. An atom moves by 1.5 Å or more, so that distance is too long if a like site lies nearer. By the forces that set off that motion, the phonons' mean energy is 21 meV, and so the Huang–Rhys factor is 27. That makes the band 0.26 eV wide at half its height in the cold, and 0.42 eV at 300 K. The two states' parabolas cross 0.78 eV up, which is the classical barrier to capture without light. Any error in HSE06's gap passes into these energies. One pair of parabolas doesn't describe so long a move, so the phonons' energy, the Huang–Rhys factor and the barrier can't be trusted. In our tests in GaN, this method's emission peaks were 0.15 to 0.9 eV too low.", "At a charge of −1 and −3 at least one starting structure didn't settle, or rearranged the whole cell, and is left out.", "These further numbers aren't settled. At a charge of 0 the search for a trapped hole found one that is bound by 0.83 eV, but only 23% of it lies on its leading atom. The distortion that traps the hole costs 0.32 eV, so that its light would peak at 1.59 eV.", "With the Fermi level at the valence-band top, the formation energy is 2.75 eV at a charge of +3. By these runs that charge is never stable, and in a larger cell the defect may not keep it.", "With the Fermi level less than 0.35 eV below the conduction-band bottom its energy is below zero, so it would form until it had pushed the Fermi level back. No growth is in equilibrium with so unstable a crystal. Its own atoms' chemical potentials are on average 0.08 eV higher than those that are used, and one element's may be many times that, which would shift the formation energies, but not the levels. The supercell's shape and volume were held, and the strain around this Se reaches its images, so the formation energies may be too high or too low.", "At a charge of +2, where it isn't stable, the last carriers may be the band's own, which only so small a cell holds near the defect. The charges 0 and −2 are stable by 0.08 eV at most, which is within this method's error, so they may not all be stable. Only the nearest neighbours are listed, so longer bonds may be left out. HSE06 often makes so wide a gap too narrow, by a few tenths of an eV or, in the widest, by over 2 eV, so levels may lie further from one edge or both than is given, and one just inside the true gap may be missed. The edges' error also passes into the formation energies of charged states, and of those with a shallow or localised carrier."], "on_the_method": {"known_error": "This sort of defect wasn't checked systematically, but donors' levels deeper than 0.1 eV were 0.4 eV from measured ones on average, and anion vacancies' 0.6 eV; formation energies were 0.5 eV off for Schottky and Frenkel pairs, nearly all in halides, and a like calculation of neutral oxygen vacancies was 0.8 eV off."}}, "run_times": {"this_property": ["Our DFT code, r²SCAN single point (8 atoms, 72 k-points): 8 s on 4 vCPUs (Intel Xeon).", "Our DFT code, HSE06 single point with band energies (8 atoms, 75 k-points, bands at 6 k-points): 50 s on 16 vCPUs (Intel Xeon).", "Our DFT code, r²SCAN single point with band energies (8 atoms, 135 k-points, bands at 4 k-points): 12 s on 4 vCPUs (Intel Xeon).", "Our DFT code, r²SCAN DFPT Γ-point phonons, permittivity and Born charges with their ground state (8 atoms, 120 k-points, further k-points of its own for the field's response): 37 s on 16 vCPUs (AMD EPYC).", "pydefect, finite-size charge corrections, 37 runs: 2 to 3 s each on 4 vCPUs, summing to 76 s.", "Its runs, timed or not, include those on the perfect crystal, and any on an element, but not those behind its hull of competing phases."]}}